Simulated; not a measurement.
{"formula": "BaSr2Pd", "space_group": "Cmcm", "property": "plasma frequency and Fermi velocity", "method": {"name": "r²SCAN+rVV10", "program": "The DFT code and BoltzTraP2 26.3.1", "known_error": "In our tests on 28 metals, its plasma frequencies missed the measured ones by 13% in the median and were mostly too high, most of all in the magnets Fe and FeSn, at 1.7 and 2.6 times the measured."}, "notes": ["BoltzTraP2 interpolated the bands from 2085 irreducible k-points. The sums over the Fermi surface are at 300 K, without spin–orbit coupling. The plasma frequency is Drude's, unscreened. All electrons are taken to have one mean free path λ, which isn't calculated. Correlations that make electrons heavier are left out."], "structure": {"cell": {"a": 4.322, "b": 14.316, "c": 10.543}, "sites": [["Ba", "4c", 0, 0.0867, 0.25], ["Sr", "8f", 0, 0.3501, 0.0729], ["Pd", "4c", 0, 0.7458, 0.25]], "relaxed_in": "r²SCAN+rVV10", "starting_structure": "a calculated one from the Alexandria database"}, "values": {"plasma_frequency_eV": 1.85, "rms_fermi_velocity_1e5_m_per_s": 3.29, "resistivity_times_mean_free_path_1e-16_ohm_m2": 50.7, "lowest_plasma_frequency_eV": 1.73, "highest_plasma_frequency_eV": 1.97, "resistivity_times_mean_free_path_along_best_axis_1e-16_ohm_m2": 44.8, "resistivity_times_mean_free_path_along_worst_axis_1e-16_ohm_m2": 56.7}, "ground_state": {"method": "r²SCAN+rVV10", "program": "dft", "energy_above_hull_meV_per_atom": 22, "magnetic_order": "none"}, "notes_on_the_results": {"notes": ["The plasma frequency is 1.97 eV along b, 1.85 along a and 1.73 along c, with a root mean square of 1.85. On their own k-mesh, these sums have 0.49 states per eV and atom at the Fermi level.", "The resistivity times λ is 44.8 × 10⁻¹⁶ Ω m² along b, 52.0 along a and 56.7 along c, with a harmonic mean of 50.7."]}, "run_times": {"this_property": ["r²SCAN+rVV10 single point with band energies, 10 runs (8 atoms, 144 k-points): from 12 s (bands at 66 k-points) to 32 s (bands at 1,042 k-points) on 16 vCPUs (AMD EPYC), summing to 3.4 min.", "BoltzTraP2, band interpolation and Boltzmann transport, 5 runs (8 atoms, 5 bands): from 2 s (66 irreducible k-points) to 23 s (2,085 irreducible k-points) on 4 vCPUs (Intel Xeon), summing to 39 s.", "Together these used 56 vCPU-minutes."]}}